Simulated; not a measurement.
{"formula": "KTl3Zn2F8", "space_group": "P-3m1", "property": "refractive index and optical absorption", "method": {"name": "r²SCAN by independent particles, moved to HSE06's gap, without excitons, local fields, phonons or spin–orbit coupling", "program": "dft", "known_error": "In our tests on 54 crystals with direct gaps over 1.2 eV, it missed the refractive index measured below the gap by 3% on average, while Abbe numbers were about a quarter too high, and absorption near the edge was often only half the measured."}, "notes": ["The onsets share the error of HSE06's gap. In our tests on ten halides of Tl or Pb, HSE06 without spin–orbit coupling missed the measured gap by 0.3 eV on average, either way.", "In our tests on five halides of Tl or Pb, HSE06's gap with the coupling was 0.4 to 1.0 eV narrower than the measured one.", "The remaining notes are on the crystal's structure and ground state.", "Without spin–orbit coupling, the gap in r²SCAN of a halide of Tl or Pb is typically about 10% too narrow.", "With spin–orbit coupling a gap in r²SCAN is usually too narrow, so it needn't be nearer the real one than the gap without."], "caution": "Some of these results are doubtful; see the notes after them.", "values": {"refractive_index_at_long_wavelengths": 1.67, "electronic_permittivity": 2.79, "refractive_index_at_589_nm": 1.7, "refractive_index_at_589_nm_by_polarisation": {"across c": 1.69, "along c": 1.72}, "birefringence_at_long_wavelengths": 0.023, "birefringence_at_589_nm": 0.025, "abbe_number": 33, "onset_of_direct_absorption_at_1_per_μm_eV": 5.24, "onset_above_band_gap_eV": 0.04, "onset_of_direct_absorption_at_10_per_μm_eV": 5.46, "direct_absorption_at_589_nm_per_μm": 0, "efficiency_of_an_ideal_solar_cell_0.5_μm_thick_by_direct_absorption_percent": 0.0}, "structure": {"cell": {"a": 6.085, "c": 8.2}, "sites": [["K", "1a", 0, 0, 0], ["Tl", "1b", 0, 0, 0.5], ["Tl", "2d", "1/3", "2/3", 0.1672], ["Zn", "2d", "1/3", "2/3", 0.686], ["F", "2d", "1/3", "2/3", 0.4559], ["F", "6i", 0.1679, 0.8321, 0.7757]], "relaxed_in": "r²SCAN", "starting_structure": "a calculated one from the Alexandria database"}, "ground_state": {"method": "r²SCAN", "program": "dft", "energy_above_hull_meV_per_atom": 94, "magnetic_order": "none"}, "notes_on_the_results": {"notes": ["Every transition is moved up by 0.88 eV, which makes the least direct gap 5.24 eV, as in HSE06. The band gap in HSE06 is 5.20 eV, and without phonons nothing is absorbed between the two.", "The transition across r²SCAN's least direct gap, at L, is allowed: its Kane energy 2|p|²/m is 1.33 eV, as a mean over polarisations (1.3 across c and 1.4 along c).", "Up to 12 eV, the mean ε₂, smoothed by 0.1 eV, has peaks of 3.1 at 6.6 eV, 3.0 at 8.4 eV and 2.6 at 9.4 eV.", "Spin–orbit coupling, which is left out, narrows the least direct gap by 0.15 eV, and may move the onsets by as much."]}, "run_times": {"this_property": ["HSE06 single point with band energies (14 atoms, 18 k-points, bands at 2 k-points): 14 s on 16 vCPUs (Intel Xeon).", "r²SCAN single point with independent-particle optics (14 atoms, 100 k-points, 116 bands, k·p interpolation between the k-points): 30 s on 4 vCPUs (Intel Xeon).", "r²SCAN single point with independent-particle optics (14 atoms, 100 k-points, 1 k-point for the optics, 28 empty bands): 12 s on 4 vCPUs (Intel Xeon).", "Together these used 6.5 vCPU-minutes."]}}